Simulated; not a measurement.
{"formula": "Li2GeO3", "space_group": "Cmc2_1", "property": "the phonon spectrum, its stability, and the vibrational entropy and zero-point energy", "method": {"name": "harmonic phonons, starting from the crystal as relaxed in r²SCAN", "program": "dft", "settings": {"functional": "PBEsol"}, "run_in": "PBEsol", "as_run": ["The crystal was first relaxed again in that method, from 10.56 to 10.62 Å³ per atom.", "The LO–TO splitting is from Born charges and ε∞ found by perturbation theory with PBEsol."], "by_quantity": ["standard entropy: PBEsol, harmonic, at 298 K, on the crystal relaxed again in that", "heat capacity: PBEsol, harmonic, at constant volume, at 298 K, on the crystal relaxed again in that", "highest phonon at Γ without LO–TO splitting: PBEsol, harmonic, on the crystal relaxed again in that"], "in_general": "Force constants come from frozen waves, after relaxing the crystal again if the functional is another, and the LO–TO splitting from Born charges. Anharmonicity is left out, so a structure that heat keeps stable can have imaginary modes. Soft modes depend strongly on the cell, and therefore on the functional. Nine in ten simple crystals' entropies lie within 6% of measured ones (76 tests; CRC Handbook; Robie and Hemingway, 1995). The DFT code gives the forces and Born charges. Our own scripts find the force constants and frequencies at the calculated wavevectors. phonopy interpolates between them, and the scripts sum over its modes."}, "notes": ["Harmonic phonons with PBEsol, by frozen waves at 8 distinct wavevectors, interpolated by phonopy from a superlattice that is at least 10 Å across. The crystal was first relaxed again in that method, from 10.56 to 10.62 Å³ per atom. The LO–TO splitting is from Born charges and ε∞ found by perturbation theory with PBEsol.", "Dispersion: every mode's frequency in cm⁻¹ along three lines from Γ, in the reciprocal axes of the conventional cell, up to the wave that doubles the primitive cell. A point with * is interpolated. At ζ = 0 the modes have the field of a long wave along that line."], "structure": {"cell": {"a": 9.583, "b": 5.449, "c": 4.852}, "sites": [["Li", "8b", 0.1755, 0.158, 0], ["Ge", "4a", 0, 0.3209, 0.4912], ["O", "4a", 0, 0.3654, 0.862], ["O", "8b", 0.1532, 0.1814, 0.3973]], "relaxed_in": "r²SCAN", "starting_structure": "a measured one from the Crystallography Open Database"}, "values": {"has_no_imaginary_phonon_by_PBEsol": true, "lowest_optical_phonon_at_Γ_(negative_if_imaginary)_by_PBEsol_in_cm⁻¹": 150, "highest_phonon_at_Γ_without_the_LO_shift_by_PBEsol_in_cm⁻¹": 785, "lowest_phonon_among_the_waves_that_double_the_cell_(negative_if_imaginary)_by_PBEsol_in_cm⁻¹": 93, "most_imaginary_phonon_(negative_or_0_if_there_is_none)_by_PBEsol_in_cm⁻¹": 0, "top_of_the_phonon_spectrum_by_PBEsol_in_cm⁻¹": 875, "mean_phonon_frequency_by_PBEsol_in_cm⁻¹": 407, "ratio_of_the_lowest_phonon_gap's_upper_edge_to_its_lower_(1_if_there_is_no_gap)_by_PBEsol": 1.1, "zero-point_energy_by_PBEsol_in_meV_per_atom": 75.7, "vibrational_entropy_at_298_K_by_PBEsol_in_J/(K·mol_of_atoms)": 16.1, "harmonic_heat_capacity_at_298_K_by_PBEsol_in_J/(K·mol_of_atoms)": 18.0}, "notes_on_the_results": {"notes": ["Structure in PBEsol: {\"group\": \"Cmc2_1\", \"cell\": {\"a\": 9.608, \"b\": 5.464, \"c\": 4.855}, \"sites\": [[\"Li\", \"8b\", 0.1753, 0.1579, 0], [\"Ge\", \"4a\", 0, 0.3208, 0.4909], [\"O\", \"4a\", 0, 0.3636, 0.8644], [\"O\", \"8b\", 0.1537, 0.1812, 0.3976]]} Neighbours: Li has 4 O (2 at 1.93, 1 at 1.95 and 1 at 2.13 Å) [LiO₄ tetrahedron, uneven bonds, angles 101 to 118°]. Ge has 4 O (2 at 1.72 and 2 at 1.83 Å) [GeO₄ tetrahedron, angles 102 to 118°]. O1 has 2 Ge at 1.83 Å (117° apart) and 2 Li at 2.13 Å. O2 has 1 Ge at 1.72 Å and 3 Li (2 at 1.93 and 1 at 1.95 Å). The shortest Li–Li distance is 2.98 Å, Li–Ge 3.05 Å and Ge–Ge 3.12 Å.", "Stability: no mode is imaginary at the wavevectors that were calculated, and the interpolation finds none between them, though it can miss a weak instability to a uniform strain.", "At Γ the optical modes are at 150, 165, 236, 244, 246, 257, 275, 283, 292, 311, 336, 357, 360, 363, 380, 380, 388, 425, 441, 447, 477, 481, 487, 488, 489, 489, 544, 649, 690, 767, 785, 785 and 785 cm⁻¹. That is without the field of a longitudinal wave, with which the highest is 875 cm⁻¹. No mode elsewhere is higher.", "On the zone's boundary, where a wave doubles the cell, the lowest mode at each point is 93 cm⁻¹ at q = (1, 0, 0), 94 cm⁻¹ at q = (1/2, 1/2, 0), 105 cm⁻¹ at q = (0, 0, 1/2), 123 cm⁻¹ at q = (1, 0, 1/2) and 124 cm⁻¹ at q = (1/2, 1/2, 1/2). The softest has 68% of its kinetic energy on Ge and 28% on O, and moves the atoms mostly along b. Here q is in the reciprocal axes of the conventional cell.", "Branches, with each element's share of their kinetic energy: 30 from 0 to 590 cm⁻¹ (43% O, 40% Li, 17% Ge); 2 from 649 to 746 cm⁻¹ (85% O, 11% Ge); 4 from 767 to 875 cm⁻¹ (85% O, 14% Ge). The widest gap between them spans 59 cm⁻¹. The lowest gap runs from 590 to 649 cm⁻¹, and the frequency of its upper edge is 1.10 times that of its lower edge.", "The mean frequency is 407 cm⁻¹. By element it is 407 for Li, 282 for Ge and 448 for O. At 298 K the root-mean-square displacement along one axis, averaged over all directions, is 0.111 Å for Li, 0.074 Å for Ge and 0.091 Å for O.", "The zero-point energy is 75.7 meV per atom, and the vibrational free energy, with it, is 55 meV per atom at 298 K, −20 at 600 K and −173 at 1000 K. At 298 K the entropy is 16.1 and the heat capacity at constant volume 18.0 J/(K·mol of atoms), which is 72% of 3R. These leave out anharmonicity and thermal expansion.", "Along (ζ, 0, 0), ζ = 0: 0 (×3), 150, 165, 236, 244, 250, 256, 275, 283, 292, 311, 336, 357, 363, 376, 380, 380, 404, 425, 441, 461, 477, 481, 487, 488, 489, 544, 544, 649, 690, 767, 785, 785, 875; ζ = 1/2*: 53, 59, 95, 146, 178, 211, 218, 225, 256, 270, 300, 303, 315, 330, 349, 355, 369, 379, 388, 405, 434, 444, 457, 473, 480, 481, 485, 492, 550, 554, 650, 691, 768, 784, 798, 866; ζ = 1: 93, 97, 120, 129, 183, 192, 202, 218, 238, 276, 300, 304, 318, 331, 353, 355, 368, 373, 389, 408, 436, 446, 455, 461, 476, 477, 485, 494, 555, 563, 650, 694, 768, 781, 819, 849.", "Along (0, ζ, 0), ζ = 0: 0 (×3), 150, 165, 236, 244, 246, 256, 279, 283, 292, 311, 336, 360, 363, 373, 380, 388, 392, 425, 441, 447, 477, 485, 487, 488, 489, 526, 590, 649, 745, 785, 785, 785, 805; ζ = 1/2*: 81, 102, 121, 131, 176, 189, 192, 202, 261, 275, 305, 310, 312, 328, 347, 349, 350, 368, 382, 410, 430, 445, 455, 472, 478, 485, 496, 519, 520, 588, 652, 740, 772, 781, 805, 815; ζ = 1: 93, 97, 120, 129, 183, 192, 202, 218, 238, 276, 300, 304, 318, 331, 353, 355, 368, 373, 389, 408, 436, 446, 455, 461, 476, 477, 485, 494, 555, 563, 650, 694, 768, 781, 819, 849.", "Along (0, 0, ζ), ζ = 0: 0 (×3), 150, 165, 236, 244, 246, 260, 275, 283, 292, 311, 357, 360, 360, 363, 380, 388, 390, 441, 447, 455, 481, 487, 488, 488, 488, 544, 555, 690, 732, 767, 785, 785, 803; ζ = 1/4*: 59, 64, 106, 139, 156, 184, 191, 210, 240, 290, 290, 294, 312, 331, 357, 375, 382, 385, 386, 390, 445, 446, 473, 485, 489, 495, 497, 500, 547, 555, 696, 727, 770, 785, 785, 796; ζ = 1/2: 105 (×2), 112 (×2), 141 (×2), 166 (×2), 268 (×2), 288 (×2), 332 (×2), 347 (×2), 381 (×2), 398 (×2), 448 (×2), 485 (×2), 502 (×2), 506 (×2), 551 (×2), 712 (×2), 780 (×2), 784 (×2)."]}, "run_times": {"this_calculation": ["PBEsol single point, 91 runs: from 7 s (12 atoms, 128 k-points) to 61 s (24 atoms, 64 k-points) on 4 vCPUs (Intel Xeon), summing to 47 min.", "PBEsol single point, 38 runs (48 atoms, 32 k-points): 13 to 39 s each on 16 vCPUs (Intel Xeon), summing to 13 min.", "PBEsol relaxation (12 atoms, 96 k-points, 6 steps): 30 s on 4 vCPUs (Intel Xeon).", "PBEsol single point with band energies, 3 runs (12 atoms, 96 k-points): from 8 s (bands at 17 k-points) to 20 s (bands at 101 k-points) on 4 vCPUs (Intel Xeon), summing to 40 s.", "PBEsol DFPT permittivity and Born charges with their ground state (12 atoms, 96 k-points, 384-point k-mesh for the field's response in a reduced basis): 2.8 min on 4 vCPUs (AMD EPYC).", "phonopy, phonon spectrum and thermal properties from given force constants (12 atoms): 4 s on 4 vCPUs (AMD EPYC).", "phonopy, phonon dispersion from given force constants (12 atoms): 2 s on 4 vCPUs (AMD EPYC).", "Together these used 6.8 vCPU-hours."]}}